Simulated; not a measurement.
{"formula": "Ni2Pd2Zn3", "space_group": "R-3m", "property": "electric field gradients and quadrupole couplings", "method": {"name": "r²SCAN", "program": "our DFT code", "known_error": "These runs use's own PAW data, which differ from the ground state's."}, "notes": ["The gradients are for atoms at rest. Vzz is the tensor's principal value of largest size. A coupling is the size of eQVzz/h, for the isotope's tabulated quadrupole moment Q (Stone, IAEA, INDC(NDS)-0833, 2021). A site's number counts its element's sites in the structure's order."], "caution": "Some of these results are doubtful; see the notes after them.", "values": {"sites": {"Ni": {"Vzz_1e21_V_per_m2": 0.07, "asymmetry": 0.0, "isotope": "61Ni", "quadrupole_coupling_size_MHz": 0.291, "highest_NQR_line_MHz": 0.146}, "Pd": {"Vzz_1e21_V_per_m2": -2.08, "asymmetry": 0.0, "isotope": "105Pd", "quadrupole_coupling_size_MHz": 33.3, "highest_NQR_line_MHz": 9.98}, "Zn1": {"Vzz_1e21_V_per_m2": 0.01}, "Zn2": {"Vzz_1e21_V_per_m2": 2.58, "asymmetry": 0.0, "Vzz_axis": "along c (along its bonds to Pd and Zn)", "isotope": "67Zn", "quadrupole_coupling_size_MHz": 7.61, "highest_NQR_line_MHz": 2.28}}}, "structure": {"cell": {"a": 4.141, "c": 18.122}, "sites": [["Ni", "6c", 0, 0, 0.139], ["Pd", "6c", 0, 0, 0.2836], ["Zn", "3a", 0, 0, 0], ["Zn", "6c", 0, 0, 0.433]], "relaxed_in": "r²SCAN", "starting_structure": "a calculated one from the Alexandria database"}, "ground_state": {"method": "r²SCAN", "program": "our DFT code", "energy_above_hull_meV_per_atom": 103, "magnetic_order": "none"}, "notes_on_the_results": {"notes": ["At Zn1, a coarser mesh of k-points changes the gradient by 75%.", "The gradient at Pd is what is left of large parts that cancel. In our repeats of gradients over 0.3 × 10²¹ V/m² that passed our other checks, our DFT code's and VASP's sizes differed by over a quarter at 3 of 36 sites of Pd.", "The gradient at Ni is less sure than the known error says. In our repeats of gradients over 0.3 × 10²¹ V/m² that passed our other checks, our DFT code's and VASP's sizes differed by over a quarter at 17 of 48 sites of Ni, against 4% of the sites of most other elements.", "At Ni and Pd, a coarser mesh of k-points may change the gradient by up to a quarter, or by 0.04 × 10²¹ V/m² where it is small.", "At Zn1 the asymmetry comes out as 0.00, with Vzz along c (towards a neighbouring Ni), and 67Zn's coupling and highest NQR line as 0.042 and 0.013 MHz. Only Vzz is given as a value, and it shows only that the gradient is near zero, since in a metal so small a one may be mostly the k-mesh's noise.", "The remaining notes are on the crystal's structure and ground state.", "The crystal's relaxation began in space group C2/m with 7 atoms in the primitive cell, and ended within 0.03 Å of the higher symmetry of space group R-3m."]}, "run_times": {"this_property": ["Our DFT code, r²SCAN single point with electric field gradients (7 atoms, 4,400 k-points): 26 s on 16 vCPUs (Intel Xeon).", "Our DFT code, r²SCAN single point with electric field gradients on a coarser k-mesh as a check (7 atoms, 2,025 k-points): 37 s on 4 vCPUs (Intel Xeon).", "Together these used 9.4 vCPU-minutes."]}}